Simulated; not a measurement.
{"formula": "Ag2Mo3Te3O16", "space_group": "C2", "property": "effective masses", "method": {"name": "r²SCAN without spin–orbit coupling or phonons, as the bare bands' conductivity masses, averaged over each edge's carriers at 300 K", "program": "The DFT code and BoltzTraP2 26.3.1", "known_error": "We have no test on bands as narrow as its holes', whose masses depend strongly on the functional, and whose real carriers often hop as small polarons, while in our tests the electrons' masses of 12 semiconductors were 8% off HSE06's."}, "notes": ["A carrier's mass is the harmonic mean over directions.", "The distance to the next band is the least at one k-point, among the states within 0.1 eV of the edge.", "A density-of-states mass gives the effective density of states at 300 K, and can lie under the conductivity mass where a band isn't parabolic.", "Spin–orbit coupling on its heavy atoms can change the masses markedly.", "Coordinates of k are in the reciprocal axes of the conventional cell.", "The remaining notes are on the crystal's structure and ground state.", "r²SCAN puts Cu's and Ag's filled d levels too high, so such a compound's gap is typically 0.8 to 1.5 eV too narrow, and can close."], "values": {"electron_mass_mₑ": 2.4, "electron_masses_by_direction_mₑ": {"normal to the bc plane": 1.7, "along b": 2.2, "along c": 5.5}, "electron_density_of_states_mass_mₑ": 2.5, "effective_density_of_conduction_states_at_300_K_per_cm3": 1e+20, "conduction_bottom_at": "zone-boundary point k = (1, 0, −0.5)", "distance_to_the_next_conduction_band_eV": 0.08, "hole_mass_mₑ": 9.8, "hole_masses_by_direction_mₑ": {"at 12° from a": 7.0, "along b": 8.6, "at 12° from the normal to the ab plane": 22}, "hole_density_of_states_mass_mₑ": 6.5, "effective_density_of_valence_states_at_300_K_per_cm3": 4.1e+20, "valence_top_at": "zone-boundary point k = (0, 1, 0)", "distance_to_the_next_valence_band_eV": 0.04}, "structure": {"cell": {"a": 10.342, "b": 11.291, "c": 7.426, "beta": 127.8}, "sites": [["Ag", "2a", 0, 0, 0], ["Ag", "2b", 0, 0.4382, 0.5], ["Mo", "2a", 0, 0.5311, 0], ["Mo", "4c", 0.2258, 0.6935, 0.4706], ["Te", "2b", 0, 0.942, 0.5], ["Te", "4c", 0.2256, 0.7764, 1.0007], ["O", "4c", 0.0297, 0.6843, 0.8385], ["O", "4c", 0.0547, 0.4366, 0.8721], ["O", "4c", 0.0649, 0.2036, 0.3521], ["O", "4c", 0.1077, 0.9186, 0.8387], ["O", "4c", 0.161, 0.8304, 0.5577], ["O", "4c", 0.1973, 0.5911, 0.6166], ["O", "4c", 0.2141, 0.5794, 0.2598], ["O", "4c", 0.2323, 0.8232, 0.246]], "relaxed_in": "r²SCAN", "starting_structure": "a measured one from the Crystallography Open Database"}, "ground_state": {"method": "r²SCAN", "program": "dft", "energy_above_hull_meV_per_atom": 8, "magnetic_order": "none"}, "run_times": {"this_property": ["r²SCAN single point with band energies, 5 runs (24 atoms, 3×3×3 k-mesh): from 14 s (bands at 48 k-points) to 59 s (bands at 320 k-points) on 16 vCPUs (AMD EPYC), summing to 3.3 min.", "BoltzTraP2, band interpolation and Boltzmann transport (24 atoms, 8 bands, 345 irreducible k-points): 6 s on 4 vCPUs (Intel Xeon).", "Together these used 54 vCPU-minutes."]}}